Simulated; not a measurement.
{"material": "amorphous Y₀.₇Hf₀.₃O₁.₆₅ on GaN", "family": "amorphous insulators on GaN and silicon carbide", "design": {"channel": "GaN", "host": "Y", "guest": "Hf", "share": 0.3, "nitrogen": 0}, "what": "band alignment of amorphous Y₀.₇Hf₀.₃O₁.₆₅ on GaN(0001)", "method": "The line-up is the mean of 10 stacks in r²SCAN, and the insulator's edges are the median of 6 vibrating cells in dielectric-dependent PBE0. All were quenched with the learned potential PET-MAD. The channel's edges are HSE06's, with spin–orbit coupling. The code is our DFT code, but for the channel's lattice and spin–orbit shift and the permittivity, which are VASP's. The interfaces are abrupt, with no interlayer. A stack has a gap if r²SCAN gives it over 0.3 eV at its one k-point. The others are averaged in, and the barriers are unsound if they are the majority. The optical permittivity is from r²SCAN in VASP.", "check_against_measurements": {"summary": "Barriers for holes were compared with 18 photoemission values from three groups, mostly of simple oxides on GaN. A change of insulator within one group's values was 0.63 eV off, against 1.03 eV for predicting no change, but among the metal oxides alone it was hardly better than predicting no change. Barriers for electrons failed the same check (1.6 eV off, no better than no change), and oxynitrides, the interface's own dipole and the other properties are unchecked.", "properties": {"barrier for holes": {"bar": "missed, with an error in a change of 0.63 eV, where 0.5 was allowed and predicting no change gives 1.03", "least_change_taken_as_resolved": "0.65 eV"}}, "failed": {"barrier for electrons": "an error in a change of 1.63 eV, against a bar of 0.50 and 1.60 for predicting no change"}}, "known_limit": "Against 12 measured cases on GaN and SiC, ten of this method's conduction edges were within about 0.8 eV, as often high as low. MgO's was about 3 eV too low, and that of an oxide of Al and Ti 1.5 eV too high. So a change in the barrier for electrons between insulators was no better than predicting none.", "caveats": ["By our own rule, a cell is partly crystallised if its cations' strongest Bragg peak is over half a perfect crystal's. Glassy ones have 0.15 to 0.4 of it, and some lie between.", "The hybrid's gaps of these glasses can miss those of real films by about 2 eV either way. Silica's is 9.9 eV against a measured 8.9 (Afanas'ev and Stesmans, 2000), and MgO's barriers on GaN are 2.3 eV for holes and 0.1 for electrons, against a measured 1.2 and 2.8 (Supardan and colleagues, 2019)."], "percent_of_stacks_with_a_gap": 100.0, "channel_gap_ev": 3.154, "values": {"electron_barrier_ev": 1.649, "hole_barrier_ev": 1.091, "insulator_gap_ev": 5.893, "density_g_cm3": 6.25, "optical_permittivity": 3.894}, "standard_errors_of_sampling": {"electron_barrier_ev": 0.154, "hole_barrier_ev": 0.109, "insulator_gap_ev": 0.127, "density_g_cm3": 0.062, "optical_permittivity": 0.026}, "partly_crystallised_but_counted_with_the_rest": {"stacks": "1 of 10", "cells_of_the_glass": "0 of 6"}, "definitions": "The barrier for holes is the channel's valence edge less the insulator's, and that for electrons is the insulator's conduction edge less the channel's. By our own rule, the glass's valence edge passes over one filled level for every 20 anions, which in oxides usually puts it 0.2 to 0.7 eV under the highest, and with nitrogen can put it further. Its conduction edge passes over up to as many empty levels that are spread over fewer than ten atoms.", "run_times": ["r²SCAN and HSE06 on the channel's crystal in our DFT code (4 atoms): 11 s on 16 vCPUs (Intel Xeon).", "melt, quench and vibrations of the glass with PET-MAD, 6 runs (98 atoms): 1,055 to 2,148 s each on 4 vCPUs (AMD EPYC, Intel Xeon).", "r²SCAN relaxation of the glass in our DFT code, 6 runs (98 atoms): 150 to 453 s each on 16 vCPUs (AMD EPYC, Intel Xeon).", "levels of the glass in our DFT code, once with HSE06 and twice with dielectric-dependent PBE0, 6 runs (98 atoms): 297 to 705 s each on 16 vCPUs (AMD EPYC, Intel Xeon).", "melt and quench of the insulator on the channel with PET-MAD, 10 runs (283 atoms): 652 to 1,603 s each on 16 vCPUs (AMD EPYC, Intel Xeon).", "r²SCAN relaxation of the stack in our DFT code, 10 runs (373 atoms): 377 to 908 s each on 16 vCPUs (AMD EPYC, Intel Xeon)."]}